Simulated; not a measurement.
{"material": "amorphous SiO₂/largely crystalline HfO₂ with an oxide layer of 50% La and 50% Nb, at 10.9×10¹⁴ cations/cm²", "family": "thinner and thicker dipole layers between amorphous silica and largely crystalline hafnia", "design": {"dopant": "La", "codopant": "Nb", "share": 50, "cations": 12}, "added_cations_1e14_per_cm2": {"La": 5.44, "Nb": 5.44}, "method": "Learned potentials made this structure. NEP89 quenched the two films, and PET-MAD relaxed them, and then, with every mass set to 25 u, melted the middle of the stack at 5000 K, held it at 3200 K for 4.5 ps, cooled it to 1400 K in 9 ps and then to 100 K, and relaxed it. r²SCAN at 500 eV (PAW, Γ point, dipole correction) then relaxed it for up to 12 steps, towards 0.12 eV/Å. Atoms tagged 0 stayed where the potentials put them, and those tagged 2 moved as one body. The undoped stacks' and crystalline oxides' values were calculated beforehand in the DFT code, with the same PAW files. A threshold shift is the vacuum step of a blank, which is the same stack with a layer of HfO₂, less this stack's. The blank's layer has as many cations as this one. What HSE06 adds to the blank is taken from a blank with eight. No cell was tested for whether bonds still join the silica to the hafnia.", "check_against_measurements": "At this dose the method failed its check. With La, Al and Y, mean shifts from the blank were 0.37 V off, where predicting no shift gives 0.29, though the three came out in the measured order. From the stack with no layer, which wasn't the check's zero, they were 0.20 V off. The measured values were interpolated or scaled from other doses, and the other elements and quantities are unchecked at this one. Measured with La alone, in other stacks: −55 mV for each 10¹⁴/cm² (Suarez-Segovia et al., IEEE Electron Device Letters), and −0.35 V from a cap of unknown dose (Sato et al., VLSI Symposium 2008). No measured shift was compared for Nb.", "limits": "There is no silicon channel, gate metal or fixed charge, and the layer was put at the interface by hand. The potentials have no explicit long-range electrostatics. PET-MAD's energies favour large dipoles more than r²SCAN's do, so it probably exaggerates differences between layers. The slab's free faces can set its gap. The melt's height is fixed by an assumed volume for each oxide, which the added thickness mostly repeats.", "note": "This is one small glass. Its step scatters from glass to glass by 0.6 to 1.2 V, depending on the layer, so only the mean of many is a prediction. A state's shares are as the DFT code divides it among the atoms, and another division would give other shares.", "zero_of_the_shifts": "The blank only adds HfO₂ to HfO₂, which should shift nothing, yet its vacuum step lies 0.41 ± 0.05 V from that of the stack with no layer, for an unknown cause. So the zero of these shifts is unsure by about that much, and those from the blank were mostly more negative than the measured ones.", "threshold_shift_of_all_cells_V": {"mean": -0.447, "standard_error": 0.075, "cells": 128, "mean_from_the_stack_with_no_layer": -0.037}, "r2SCAN": {"vacuum_step_hafnia_less_silica_eV": -1.98, "slab_gap_eV": 3.369, "highest_filled_state_shares": {"Si": 0.03, "O": 0.96, "Hf": 0.0, "La": 0.0, "Nb": 0.01}, "lowest_empty_state_shares": {"Si": 0.0, "O": 0.32, "Hf": 0.04, "La": 0.03, "Nb": 0.62}, "threshold_shift_V": 0.218, "largest_force_left_eV_per_angstrom": 0.108, "dopants": {"La": {"effective_coordination_number": 5.56, "oxygen_bond_angstrom": 2.437, "share_of_its_oxygens_on_Si": 0.22, "share_of_its_oxygens_on_Hf": 0.44}, "Nb": {"effective_coordination_number": 4.9, "oxygen_bond_angstrom": 1.941, "share_of_its_oxygens_on_Si": 0.21, "share_of_its_oxygens_on_Hf": 0.46}}, "Si_O_Si_bridges": 43, "oxygens_on_one_Si": 10, "O_O_bonds": 0}, "structure_from_the_learned_potentials": {"cell_angstrom": [10.5, 10.5, 31.0], "elements": "Si O O Si O O O O O O O O O O Si O O O O Si O Si O Si O O O Si O O Si O Si Si O O O O O Si O O Si Si Si Si Si O O O O O O Si Si O O O Si Si Si Si O O O O O O Si Si O O O O Hf O O Hf Hf O O Hf O O O O O Hf Hf O O Hf Hf O O Hf O O O O O Hf O O O Hf Hf Hf O O Hf O O O Hf O O O O O O O O Hf O Hf Hf Hf Hf O O O O O O O O Hf Hf Hf Hf O O O La O O O O O La Nb O Nb Nb Nb O O La La O O O Nb La O La O O O O O O Nb O O O O O O", "tags": "100111110011010010000000101011011001100100010100000110010011110011111001221221222221111112221121211121212221121212221122112211212111221212221111111111111111111111111111111111111111", "positions_angstrom": [[5.408, 5.042, 9.832], [6.033, 1.217, 6.288], [3.886, 8.082, 8.604], [3.239, 5.343, 11.787], [0.256, 2.79, 10.933], [0.877, 8.776, 12.315], [0.047, 0.725, 9.322], [6.322, 3.732, 10.121], [4.447, 2.524, 8.015], [1.002, 2.716, 5.251], [2.534, 1.894, 9.928], [7.831, 1.807, 11.106], [8.086, 0.843, 7.974], [1.406, 7.93, 9.748], [3.244, 1.565, 8.544], [6.092, 9.52, 7.82], [2.716, 6.885, 11.656], [9.304, 9.105, 8.023], [6.905, 5.936, 6.017], [1.547, 9.244, 5.855], [5.449, 5.414, 8.267], [9.769, 4.477, 8.484], [0.288, 3.91, 7.384], [2.596, 6.413, 5.978], [6.977, 10.04, 12.311], [10.462, 9.365, 5.576], [8.454, 9.949, 10.214], [6.982, 0.121, 6.99], [7.085, 7.033, 17.843], [3.879, 4.818, 10.364], [2.14, 1.703, 5.866], [8.489, 4.277, 11.532], [5.758, 6.506, 12.329], [4.805, 9.402, 8.791], [7.857, 9.764, 5.922], [8.738, 3.317, 9.054], [4.529, 5.512, 12.786], [8.753, 5.523, 7.794], [1.642, 5.239, 5.38], [4.855, 1.429, 13.881], [5.622, 3.816, 6.116], [9.032, 7.354, 5.959], [8.516, 5.862, 6.23], [8.166, 0.288, 11.55], [4.952, 2.414, 6.464], [1.023, 1.507, 10.4], [9.152, 8.893, 6.388], [4.192, 6.049, 5.959], [2.104, 0.169, 5.314], [2.278, 7.878, 5.273], [9.487, 4.816, 5.369], [5.185, 0.855, 15.432], [1.386, 0.65, 11.709], [5.515, 5.344, 6.631], [2.284, 7.912, 8.355], [6.131, 2.323, 13.502], [2.138, 6.531, 7.533], [2.01, 1.713, 7.502], [9.165, 10.474, 8.871], [0.506, 10.291, 12.742], [1.265, 7.538, 11.34], [7.855, 3.278, 10.403], [3.814, 0.082, 8.382], [1.738, 9.137, 7.459], [0.03, 5.069, 9.756], [9.427, 0.181, 12.542], [6.004, 6.28, 10.733], [4.586, 0.132, 12.875], [5.458, 9.58, 12.0], [0.465, 4.179, 5.794], [3.65, 2.209, 5.517], [5.173, 9.56, 10.391], [7.306, 10.051, 25.682], [2.058, 3.04, 25.7], [7.565, 8.186, 21.684], [2.058, 10.045, 25.688], [4.502, 6.537, 25.749], [5.044, 10.118, 20.428], [5.931, 3.04, 24.208], [9.746, 3.044, 25.746], [7.306, 3.048, 25.676], [0.686, 10.046, 24.216], [9.747, 6.547, 25.74], [0.952, 6.594, 22.096], [1.046, 8.13, 20.026], [9.298, 1.342, 20.159], [1.159, 4.94, 20.162], [5.063, 2.93, 20.288], [7.553, 4.78, 21.599], [2.058, 6.547, 25.698], [4.502, 3.035, 25.744], [0.688, 3.047, 24.225], [2.509, 4.767, 21.665], [1.378, 1.718, 19.902], [10.071, 4.795, 23.93], [2.385, 8.295, 21.622], [2.094, 8.293, 23.736], [8.71, 9.96, 21.751], [6.19, 9.933, 22.116], [3.469, 6.545, 21.584], [7.342, 8.295, 23.731], [10.172, 6.488, 20.43], [10.069, 8.296, 23.924], [6.344, 8.454, 20.035], [2.097, 4.798, 23.743], [8.6, 8.296, 25.313], [3.35, 1.288, 25.321], [7.791, 1.304, 21.689], [1.225, 8.124, 16.554], [7.344, 4.803, 23.727], [2.434, 1.302, 21.618], [4.501, 10.038, 25.746], [6.246, 6.504, 21.974], [9.747, 10.046, 25.739], [8.597, 1.295, 25.31], [7.341, 1.296, 23.724], [0.956, 10.093, 21.847], [3.518, 10.057, 21.881], [10.07, 1.298, 23.926], [4.814, 1.288, 23.924], [2.886, 3.012, 17.707], [8.77, 3.095, 21.868], [4.82, 4.792, 23.933], [3.35, 8.287, 25.322], [6.198, 3.148, 22.056], [2.205, 8.472, 18.264], [8.598, 4.795, 25.313], [10.074, 9.918, 20.174], [5.932, 10.041, 24.214], [6.372, 4.521, 19.854], [6.358, 1.287, 20.339], [3.198, 10.218, 17.617], [2.094, 1.3, 23.736], [4.818, 8.289, 23.931], [1.008, 3.062, 22.056], [7.308, 6.546, 25.692], [9.373, 7.78, 15.616], [0.688, 6.546, 24.221], [5.937, 6.542, 24.218], [3.353, 4.788, 25.326], [10.294, 3.107, 20.377], [3.596, 2.993, 21.839], [7.003, 6.12, 13.276], [5.896, 10.177, 18.387], [7.156, 7.108, 15.408], [3.647, 8.6, 19.831], [8.77, 6.491, 21.903], [7.218, 9.406, 16.465], [1.099, 1.423, 16.614], [6.66, 4.886, 15.922], [7.725, 4.143, 17.68], [0.019, 4.532, 11.704], [2.782, 6.461, 18.305], [10.498, 6.413, 16.439], [7.383, 8.851, 18.3], [1.934, 4.56, 18.224], [9.218, 5.157, 15.918], [5.358, 8.07, 12.62], [7.686, 3.861, 13.918], [10.155, 9.99, 16.209], [9.015, 4.776, 20.02], [3.48, 2.239, 14.02], [2.018, 4.423, 12.305], [6.278, 1.026, 16.934], [1.51, 2.824, 14.605], [0.309, 3.576, 18.342], [4.885, 6.457, 19.662], [10.283, 6.407, 18.24], [5.767, 2.452, 18.013], [3.608, 4.415, 19.777], [0.774, 0.246, 14.255], [10.15, 3.845, 13.479], [0.181, 6.435, 11.859], [2.172, 1.191, 18.1], [8.907, 8.129, 19.996], [0.908, 10.125, 18.531], [7.858, 1.836, 16.45], [3.812, 1.236, 19.911], [1.488, 5.063, 16.36], [8.914, 9.939, 18.342]]}, "structure_after_r2SCAN": {"cell_angstrom": [10.5, 10.5, 31.0], "elements": "Si O O Si O O O O O O O O O O Si O O O O Si O Si O Si O O O Si O O Si O Si Si O O O O O Si O O Si Si Si Si Si O O O O O O Si Si O O O Si Si Si Si O O O O O O Si Si O O O O Hf O O Hf Hf O O Hf O O O O O Hf Hf O O Hf Hf O O Hf O O O O O Hf O O O Hf Hf Hf O O Hf O O O Hf O O O O O O O O Hf O Hf Hf Hf Hf O O O O O O O O Hf Hf Hf Hf O O O La O O O O O La Nb O Nb Nb Nb O O La La O O O Nb La O La O O O O O O Nb O O O O O O", "tags": "100111110011010010000000101011011001100100010100000110010011110011111001221221222221111112221121211121212221121212221122112211212111221212221111111111111111111111111111111111111111", "positions_angstrom": [[5.418, 5.008, 9.817], [6.033, 1.217, 6.288], [3.886, 8.082, 8.604], [3.264, 5.339, 11.762], [0.283, 2.751, 10.983], [0.917, 8.727, 12.38], [0.045, 0.804, 9.208], [6.331, 3.694, 10.103], [4.447, 2.524, 8.015], [1.002, 2.716, 5.251], [2.541, 1.957, 9.909], [7.887, 1.778, 11.077], [8.086, 0.843, 7.974], [1.41, 7.946, 9.753], [3.244, 1.565, 8.544], [6.092, 9.52, 7.82], [2.74, 6.875, 11.627], [9.304, 9.105, 8.023], [6.905, 5.936, 6.017], [1.547, 9.244, 5.855], [5.449, 5.414, 8.267], [9.769, 4.477, 8.484], [0.288, 3.91, 7.384], [2.596, 6.413, 5.978], [7.033, 10.008, 12.292], [10.462, 9.365, 5.576], [8.562, 9.935, 10.225], [6.982, 0.121, 6.99], [7.273, 7.163, 17.653], [3.891, 4.784, 10.353], [2.14, 1.703, 5.866], [8.511, 4.264, 11.487], [5.782, 6.489, 12.29], [4.805, 9.402, 8.791], [7.857, 9.764, 5.922], [8.753, 3.305, 9.036], [4.55, 5.51, 12.766], [8.753, 5.523, 7.794], [1.642, 5.239, 5.38], [4.931, 1.446, 13.741], [5.622, 3.816, 6.116], [9.032, 7.354, 5.959], [8.516, 5.862, 6.23], [8.227, 0.27, 11.55], [4.952, 2.414, 6.464], [1.027, 1.512, 10.317], [9.152, 8.893, 6.388], [4.192, 6.049, 5.959], [2.104, 0.169, 5.314], [2.278, 7.878, 5.273], [9.487, 4.816, 5.369], [5.323, 0.931, 15.303], [1.396, 0.486, 11.49], [5.515, 5.344, 6.631], [2.284, 7.912, 8.355], [6.208, 2.293, 13.289], [2.138, 6.531, 7.533], [2.01, 1.713, 7.502], [9.184, 10.487, 8.848], [0.573, 10.285, 12.666], [1.288, 7.536, 11.338], [7.866, 3.249, 10.379], [3.814, 0.082, 8.382], [1.738, 9.137, 7.459], [0.065, 5.036, 9.748], [9.472, 0.161, 12.575], [6.011, 6.255, 10.7], [4.622, 0.103, 12.824], [5.512, 9.557, 11.97], [0.465, 4.179, 5.794], [3.65, 2.209, 5.517], [5.215, 9.547, 10.373], [7.559, 10.18, 25.448], [2.311, 3.169, 25.465], [7.796, 8.31, 21.451], [2.312, 10.173, 25.453], [4.755, 6.666, 25.514], [5.266, 10.244, 20.207], [6.184, 3.169, 23.974], [9.999, 3.172, 25.511], [7.559, 3.176, 25.441], [0.939, 10.174, 23.981], [10.0, 6.676, 25.505], [1.196, 6.725, 21.868], [1.266, 8.27, 19.817], [9.544, 1.481, 19.958], [1.395, 5.072, 19.934], [5.301, 3.053, 20.044], [7.787, 4.917, 21.365], [2.311, 6.676, 25.464], [4.755, 3.164, 25.509], [0.941, 3.175, 23.99], [2.761, 4.885, 21.424], [1.614, 1.883, 19.676], [10.324, 4.923, 23.696], [2.628, 8.423, 21.386], [2.348, 8.421, 23.501], [8.941, 10.084, 21.531], [6.428, 10.058, 21.891], [3.703, 6.671, 21.341], [7.596, 8.423, 23.496], [10.413, 6.621, 20.211], [10.322, 8.425, 23.69], [6.554, 8.586, 19.822], [2.35, 4.926, 23.508], [8.854, 8.424, 25.078], [3.603, 1.416, 25.086], [8.03, 1.441, 21.457], [1.442, 8.29, 16.337], [7.597, 4.931, 23.492], [2.67, 1.431, 21.387], [4.754, 10.166, 25.512], [6.485, 6.63, 21.745], [10.0, 10.174, 25.504], [8.85, 1.424, 25.075], [7.594, 1.424, 23.49], [1.197, 10.237, 21.626], [3.759, 10.191, 21.664], [10.323, 1.427, 23.691], [5.068, 1.417, 23.69], [3.081, 3.179, 17.456], [9.013, 3.238, 21.645], [5.073, 4.92, 23.699], [3.603, 8.416, 25.087], [6.448, 3.267, 21.82], [2.407, 8.634, 18.04], [8.851, 4.923, 25.078], [10.291, 10.036, 19.96], [6.185, 10.17, 23.979], [6.602, 4.651, 19.626], [6.591, 1.399, 20.117], [3.39, 10.367, 17.395], [2.347, 1.428, 23.502], [5.071, 8.417, 23.696], [1.251, 3.202, 21.829], [7.561, 6.675, 25.458], [9.611, 7.989, 15.392], [0.942, 6.674, 23.987], [6.19, 6.67, 23.984], [3.606, 4.917, 25.092], [10.525, 3.246, 20.163], [3.846, 3.11, 21.614], [7.058, 6.093, 13.183], [6.088, 10.28, 18.159], [7.448, 7.157, 15.205], [3.861, 8.738, 19.605], [9.012, 6.626, 21.686], [7.467, 9.555, 16.262], [1.259, 1.574, 16.445], [6.811, 4.942, 15.806], [7.973, 4.26, 17.497], [0.024, 4.53, 11.673], [3.007, 6.601, 18.065], [10.737, 6.632, 16.224], [7.584, 8.974, 18.093], [2.126, 4.728, 17.981], [9.336, 5.458, 15.767], [5.407, 8.052, 12.596], [7.726, 3.806, 13.852], [10.268, 10.195, 16.022], [9.25, 4.919, 19.802], [3.587, 2.289, 13.88], [2.036, 4.433, 12.296], [6.496, 1.128, 16.718], [1.644, 2.984, 14.464], [0.496, 3.737, 18.107], [5.104, 6.585, 19.41], [10.577, 6.58, 18.036], [5.999, 2.542, 17.819], [3.84, 4.538, 19.556], [0.939, 0.376, 14.112], [10.159, 3.863, 13.457], [0.194, 6.431, 11.825], [2.378, 1.349, 17.885], [9.127, 8.248, 19.761], [1.114, 10.271, 18.332], [8.056, 1.967, 16.15], [4.035, 1.362, 19.678], [1.659, 5.231, 16.12], [9.078, 10.124, 18.188]]}, "run_times": ["melt and quench of 2 cells with the learned potential PET-MAD, 64 runs (180 atoms): 2,250 to 5,180 s each on 4 vCPUs (AMD EPYC, Intel Xeon).", "r²SCAN relaxation, 128 runs (180 atoms): 137 to 967 s each on 16 vCPUs (AMD EPYC, Intel Xeon).", "HSE06 single point, 4 runs (180 atoms): 591 to 1,078 s each on 16 vCPUs (AMD EPYC, Intel Xeon)."]}